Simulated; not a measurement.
{"fragment": "Al(dmap)(CH3)", "formula": "AlC6H15NO", "abbreviations": {"dmap": "1-dimethylamino-2-propoxide, C5H12NO"}, "face": "η₂-CuAl(001)", "about": "Part of a network of reactions for the thermal atomic layer deposition of CuAl on itself. The slab was cut from the crystal at rev-vdW-DF2's lattice (a = 12.064, b = 4.085, c = 6.914 Å), and is 11.3 Å thick, with its lowest 70% of atoms held and Al and Cu outermost. That cell is monoclinic, with β = 124.9°. In rev-vdW-DF2 it had the lowest surface energy of 43 endings of 6 low-index faces that aren't polar, each in its smallest cell, at chemical potentials midway between those of the film's equilibria with its two neighbouring solids. In rev-vdW-DF2's tests of this slab with Cl, CO and an adatom, a finer k-mesh than the energies' moved an energy of adsorption by up to 0.02 eV (1.6%), a wider cell (where the site was the same) by 0.01 eV (1.1%), and more held layers by 0.05 eV (3.6%), where the percentages are of those energies' mean size. The film is taken to be this form of the crystal, though it may grow in another, or be amorphous.", "method": "Plane-wave PAW DFT. rev-vdW-DF2 made the structures and vibrations, from starts that learned potentials proposed, and r²SCAN+rVV10, optB88-vdW and RPBE are single points on those structures. optB88-vdW is close kin to rev-vdW-DF2, so their agreement shows little, and RPBE has no dispersion, so it binds large fragments too weakly. A star marks what is adsorbed. Each fragment is alone in its cell on a clean face, where a film that grows is crowded and rough. Energies are electronic, with no zero-point energy unless they say so. The slab is Al60Cu55, with its lowest 80 atoms held, in a cell of 1.23 nm² by 30 Å, with a dipole correction. Its k-mesh is 2×2 shifted for structures and 3×3 shifted for energies, which are extrapolated from a Gaussian smearing of 0.2 eV. Each energy had a search for lower electronic states. rev-vdW-DF2's also tested for a magnet, and the other methods have spin only where it found one. Free molecules and solids were relaxed in rev-vdW-DF2 too, in cells and meshes of their own, and each method has one cutoff for them and the slab. Atoms count as bonded within 1.22 times the sum of their covalent radii plus 0.1 Å, and hollows of different stacking aren't told apart. Wavenumbers are with the slab held still, so by the reduced mass the stretch of a bond to one of its atoms is too low, by up to about half where that atom is much the lighter.", "search": "The learned potential PET-MAD relaxed 112 starts, which were made by docking it at random sites. It then tried 96 changes to the lowest. Another learned potential relaxed 144 more starts. DFT relaxed 5 of the proposed structures.", "known_errors": ["Against 9 binding energies of H, O and small molecules on Ru, Rh and Ir, derived from measurements, the mean absolute error was 0.33 eV (29% of the mean size) in rev-vdW-DF2, 0.49 (43%) in r²SCAN+rVV10, 0.33 (29%) in optB88-vdW and 0.29 (25%) in RPBE. In rev-vdW-DF2, all of them were too strong. RPBE's error is mostly that of NH₃ and two alkanes, which it binds too weakly or not at all. In rev-vdW-DF2, 7 differences between them of over 0.2 eV (0.61 on average) were 25% off, and 100% had the right sign. So rev-vdW-DF2 missed our pass mark (0.2 eV and 25%, with differences under 50% off and 85% right in sign). Trends between faces are barely tested. No measured case had a halogen, a precursor or a large ligand, or was on Mo or a compound.", "In all 26 whole reactions that were checked against tabulated enthalpies (of metal halides, carbonyls and RuO₄), all four methods put the way from the gaseous precursor to the film too far uphill, by a mean 1.6 to 1.9 eV a molecule (47% to 57% of the mean size). Their spread doesn't show this error, and how it's shared among the steps is unknown.", "A random 75 early fragments were searched again, about three times as hard and from another seed. In rev-vdW-DF2 that found a state over 0.1 eV lower (3% of a mean formation energy) in 6 of them, by at most 0.8 eV. The larger ones among them had had about 50 to 65 starts on PET-MAD, where later ones have 112."], "formation_energy_eV": {"reaction": "Al(solid) + 6 CH4(g) + H2O(g) + NH3(g) → Al(dmap)(CH3)* + 7 H2(g)", "rev-vdW-DF2": 2.1, "r²SCAN+rVV10": 2.58, "optB88-vdW": 1.67, "RPBE": 4.76, "range": "3.09 eV, 111% of their mean size (0.91 eV without RPBE)", "signs": "agree"}, "in_rev-vdW-DF2": {"bonded": "Al to 2 Al; O to 1 Al", "bonds_to_the_slab_Å": {"Al1–Al(s)": [2.55, 3.16], "O12–Al(s)": [1.9]}, "own_bonds_Å": {"Al1–C2": 1.99, "C6–C10": 1.52, "Al1–O12": 1.89, "C10–O12": 1.45, "C10–C13": 1.53, "Al1–N16": 2.11, "C13–N16": 1.48, "N16–C17": 1.48, "N16–C21": 1.48}, "bader_charge_e": "not given, as its basins were doubtful", "work_function_eV": {"clean": 4.09, "with_it": 2.7}, "largest_move_of_a_slab_atom_Å": 0.38, "poses_and_their_eV_above_it_on_the_structures_mesh": [["Al to 2 Al; O to 1 Al", 0.0], ["Al to 1 Al; O to 1 Al", 0.02], ["Al to 1 Al and 1 Cu; O to 1 Al", 0.04], ["Al to 1 Al and 1 Cu; O to 1 Al", 0.08], ["Al to 1 Al and 1 Cu; O to 1 Al", 0.12]], "structure_Å": "Al1 0.00 0.00 2.25; C2 1.69 0.24 3.27; H3 2.51 0.60 2.63; H4 1.60 0.98 4.09; H5 2.04 -0.71 3.71; C6 -1.68 3.54 3.32; H7 -2.40 3.81 4.11; H8 -1.88 4.17 2.44; H9 -0.66 3.75 3.67; C10 -1.83 2.07 2.96; H11 -2.84 1.89 2.54; O12 -0.86 1.65 1.97; C13 -1.61 1.20 4.20; H14 -0.70 1.56 4.72; H15 -2.46 1.29 4.90; N16 -1.38 -0.22 3.84; C17 -0.82 -0.97 4.98; H18 -0.59 -2.00 4.65; H19 0.10 -0.49 5.33; H20 -1.55 -1.01 5.81; C21 -2.64 -0.86 3.41; H22 -2.44 -1.90 3.12; H23 -3.06 -0.35 2.53; H24 -3.38 -0.83 4.23; Al(s) -0.77 2.24 0.16; Al(s) -0.54 -1.47 0.24"}, "run_times": ["a search for a fragment's poses with the learned potential PET-MAD (139 atoms): 1,414 s on 16 vCPUs (Intel Xeon).", "relaxations with a learned potential, and not DFT (139 atoms): 14 s on one shared H100.", "rev-vdW-DF2 relaxation of a slab, 6 runs (115 to 139 atoms): 109 to 1,301 s each on 16 vCPUs (AMD EPYC, Intel Xeon).", "rev-vdW-DF2 single point on a slab, with a search for lower electronic states, 4 runs (115 to 139 atoms): 36 to 1,523 s each on 16 vCPUs (AMD EPYC, Intel Xeon).", "r²SCAN+rVV10 single point on a slab, with a search for lower electronic states, 2 runs (115 to 139 atoms): 228 to 671 s each on 16 vCPUs (AMD EPYC, Intel Xeon).", "optB88-vdW single point on a slab, with a search for lower electronic states, 2 runs (115 to 139 atoms): 135 to 179 s each on 16 vCPUs (Intel Xeon).", "RPBE single point on a slab, with a search for lower electronic states, 2 runs (115 to 139 atoms): 59 to 85 s each on 16 vCPUs (AMD EPYC).", "rev-vdW-DF2 force constants of an adsorbate by finite differences in the DFT code, 4 runs (139 atoms): 1,737 to 2,368 s each on 16 vCPUs (Intel Xeon)."]}